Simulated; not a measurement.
{"formula": "Mg5Se4S", "space_group": "Immm", "property": "orbital make-up of the electronic states", "method": {"name": "r²SCAN, with Löwdin's projections of the states", "program": "our DFT code", "known_error": "In our tests on 61 crystals, our DFT code and VASP agreed within 0.05 eV on a centre and 1 point on a share nine times in ten, but another choice of orbitals often changes a share by 10 to 60% of itself, and typically moves a centre by 0.1 eV, or by 0.3 for an early metal's d and 0.7 for a metal's p."}, "notes": ["Our DFT code projects the states on free atoms' orbitals, made orthogonal by Löwdin's method, and our own script averages over energy, so counts and shares are approximate.", "A shell's centre is the mean energy of the middle 80% of its filled states, over all its element's atoms, and its marks are the means around their 10% and 90% points. Its count includes its share of the bonds, so a formally empty shell has one too.", "Energies are from the valence-band top, and states are counted down to −17 eV. A shell may have gaps between its marks, so its centre is a mean and needn't be a level. Weight in a distant band can pull a mark far out, and the centre too.", "The shares of the highest filled and the lowest empty state are means over any states that are degenerate with them. Those within 0.3 eV can differ, since a flatter band nearby can outweigh that state.", "These states are calculated without spin–orbit coupling, which would split Se 4p.", "The remaining notes are on the crystal's structure and ground state.", "The gap in r²SCAN is typically 20 to 30% too narrow, by our tests."], "caution": "Some of these results are doubtful; see the notes after them.", "structure": {"cell": {"a": 3.83, "b": 5.422, "c": 19.167}, "sites": [["Mg", "2a", 0, 0, 0], ["Mg", "4i", 0, 0, 0.2016], ["Mg", "4i", 0, 0, 0.4055], ["Se", "4j", 0.5, 0, 0.0991], ["Se", "4j", 0.5, 0, 0.302], ["S", "2d", 0.5, 0, 0.5]], "relaxed_in": "r²SCAN", "starting_structure": "a calculated one from the Alexandria database"}, "values": {"filled_shells": {"Se 4p": {"electrons_per_atom": 5.4, "centre_eV": -2.18, "lower_mark_eV": -4.2, "upper_mark_eV": -0.7}, "S 3p": {"electrons_per_atom": 5.5, "centre_eV": -2.51, "lower_mark_eV": -4.3, "upper_mark_eV": -1.0}}, "shares_within_0.3_eV_of_the_valence_band_top_percent": {"Se 4p": 89, "S 3p": 9, "the rest": 2}, "shares_within_0.3_eV_of_the_conduction_band_bottom_percent": {"Se 4p": 2, "the rest": 97}, "shares_of_the_highest_filled_state_percent": {"Se 4p": 99, "the rest": 1}, "shares_of_the_lowest_empty_state_percent": {"the rest": 100}}, "ground_state": {"method": "r²SCAN", "program": "our DFT code", "energy_above_hull_meV_per_atom": 17, "magnetic_order": "none"}, "notes_on_the_results": {"notes": ["The rest of the states lies in shells that aren't named, such as most elements' outer s, or in no orbital, as between the atoms. At the conduction-band bottom it is so large that the named shells are a poor description. Most metals' empty p shells aren't projected on, so their neighbours' counts and shares take in part of that weight."]}, "run_times": {"this_property": ["Our DFT code, r²SCAN single point with density of states (10 atoms, 7×7×7 k-mesh, 15×15×15 k-mesh for the density of states): 44 s on 16 vCPUs (AMD EPYC)."]}}